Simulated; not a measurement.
{"subject": "A step of wet etching: the Ti–N bond of Ti(OH)₃–NHTi(OH)₃, attacked in water by NH₃, with 3 further water molecules", "context": "The cluster is a free molecule that stands for one site of the oxidised surface of a nitride of Ti, with no lattice to hold it. A metal starts with at most four neighbours here, fewer than it has in many solids, and so may react far more easily than its film. Its levels include its uptake of water, which is taken to be fast, so they aren't like for like with a nonmetal's. It can take up only the case's own few waters, which it shares with any second metal, so it may still have too few. The etchant is met in ammonia and the SC-1 clean. Clusters and etchants are crossed systematically, so this needn't be a workable etch, and one step's rate isn't a film's etch rate.", "cluster_smiles": "[OH][Ti]([OH])([OH])[NH:2][Ti:1]([OH])([OH])[OH]", "etchant_smiles": "[NH3:3]", "numbered_atoms": "1 is the centre, 2 leaves it, and 3 or an atom like it attacks. Protons on N, O, S and halogens are free to move, so the names are of the starting forms.", "total_charge": 0, "method": {"search": "A learned potential (OrbMol-v2), with a correction for the solvent that we fitted to DFT, searched at random for the complexes, intermediates and saddles, with protons passing directly or by way of the other molecules. It kept only paths on which the named etchant breaks the named bond, though a water may bind the centre too, and which leave the cluster's other bonds whole. So an attack by another of the molecules, on another bond or on a capping group may be faster. It also left out structures with a further bridge to a metal, which can be much lower. Most of that search ran on a quicker network that we taught to copy the potential, which then refined the lowest. A second search tried more of the waters on each metal, and other ways of sharing them and their protons, at the minima and saddles of the likelier paths, and a third did so again at those that then seemed to decide the barrier. DFT converged those that seemed clearly lower, and ωB97M-V chose among them. B3LYP-D4 binds each of a metal's ligands about 10 kJ/mol more weakly than ωB97M-V. That, and its liking for H₃O⁺, were then allowed for in choosing those forms, the paths and the side wells. All structures are closed shells, so no path by way of radicals, or of the solid's own electrons and holes, was searched.", "structures_and_vibrations": "B3LYP-D4 in PySCF, in a C-PCM continuum of water with SMD's radii (but at least 2 Å for metals), then converged the lowest candidates, followed each saddle downhill to both its ends by relaxations in short steps, and gave the vibrations, by differences of its forces. Its basis is def2-SVP on H to F, and def2-TZVP on heavier atoms without the main groups' f functions, with diffuse functions on N, chalcogens and halogens. Every structure, vibration and energy here is from DFT or beyond. ", "energies": "Final energies are single points by PySCF, in the def2-TZVPD basis with density fitting, in SMD's continuum of water at 25 °C, with SMD18's radii for Br and I and at least 2 Å for each metal. Elements past Kr have def2's scalar-relativistic core potentials, and there is no other relativity, no spin–orbit coupling and no counterpoise correction. The second continuum is C-PCM, with 1.2 times the van der Waals radii (1.32 Å for H, and at least 2.4 Å for metals) and no surface tensions. The values in a vacuum are on the same structures. There most ions with two or more negative charges don't bind their last electrons, which only the basis holds in. CCSD(T) is a composite estimate of its basis limit in a vacuum, with ωB97M-V's solvation energy added: Hartree–Fock in quadruple zeta, MP2's correlation extrapolated from triple and quadruple zeta (both by PySCF), and Psi4's DLPNO-CCSD(T) less its local MP2 in triple zeta, with its normal cut-offs, but for a tight one on pairs and looser ones on triples. The bases are jun-cc-pV(n+d)Z for H, B to F and Al to Cl, cc-pwCVnZ for the d block, and aug-cc-pwCVnZ less its highest diffuse shell for the heavier p block, with core potentials from Cu on. The d block's outer cores and the heavier p block's d shells are correlated, and other cores are frozen. On 14 small reactions of ours, the local approximation was 0.014 eV (0.6% of their mean size) from canonical CCSD(T) on average, and at most 0.04 eV (3%), and bound every complex a little too weakly.", "charges_and_bond_orders": "Charges, Wiberg's bond orders (both in intrinsic atomic orbitals) and frontier levels are ωB97M-V's in SMD. Atoms are numbered by their lines in that point's own structure, and angles are in degrees.", "free_energies": "A free energy adds to each method's energy the zero-point and thermal terms of a rigid rotor and harmonic oscillator, with Grimme's free-rotor entropy for soft modes, at 1 mol/L. Each state is the lowest arrangement that was found for it, with no symmetry number or entropy of conformers, so values are for one bond. Changes of conformer and of hydrogen bonds, the moves of protons away from an intermediate's centre or within the reactants' and products' complexes, and a metal's uptake of water are all taken to be fast.", "barriers_and_rates": "The barrier is the largest rise in free energy along the path, from the separate reactants, their complex, or any intermediate that is reached before that rise's top. B3LYP-D4, with estimated thermal terms, judges which minima off the path are so reached. But where such a minimum seemed deep enough to raise the barrier, and its way in lay within about 30 kJ/mol of that top, ωB97M-V at 25 °C settles it for all methods. Every method's barrier is along the path that is lowest by ωB97M-V, which needn't be its own lowest. Rates are Eyring's, with no tunnelling or recrossing. The continuum is that of pure water at 25 °C at every temperature, which is a rough stand-in for a hot or concentrated bath, and its own entropy is counted in the energy. Bringing molecules together costs a gas's entropy here, so a barrier from the separate reactants probably grows too fast with temperature, by roughly 15 kJ/mol in 100 K, and these rates give no reliable activation energy."}, "known_errors": "These calculations missed their check against measurements, in every method. On 31 measured rates of molecules in water, ωB97M-V's barriers are 13 kJ/mol (17%) off on average, which is over a hundredfold in rate. It orders 49 of 53 clearly different pairs of molecules' rates rightly, but its differences are about as far off as the measured ones are large. Against 19 etch rates of Si, Ge and their compounds, each taken as one site's barrier, it's 27 kJ/mol (30%) off, and orders only 16 of 21 clear pairs rightly, so it doesn't predict selectivities. Its 22 activation energies are 30 kJ/mol (51%) too low on average. No molecule tested an oxidation, fluoride's attack on Si, or any bond of Si or Ge but Si–O, and nothing tested HfO₂, ZrO₂, a low-k film or any III–V compound but AlN. For metals, ωB97M-V's barriers are 15 kJ/mol (29%) too low on average for eight exchanges on dissolved Al and Ga. Against nine etch rates of metals' oxides they are 44 (54%) too low, and order only 8 of 14 clear pairs rightly. In our own tests, three new searches in place of the one, with an earlier and less thorough way of following them up, moved 102 barriers by 4 kJ/mol (6%) on average, 13 of them by over 10, and by at most 26. Converging and vibrating the structures again in a triple-zeta basis on every atom moved 21 smaller cases' barriers by 1.2 kJ/mol (1.4%) on average, and by at most 4. The forces leave out the grid's response. Adding it, on a finer grid, moved 34 structures' free energies by 0.3 kJ/mol on average (0.4% of a typical barrier), and by at most 3.", "separate_reactants": {"about": "The zero of every level is the cluster alone at 1 mol/L, and the etchant together with its waters at 1 mol/L, each in the continuum. The cluster's form has NH₂(Ti)(Ti) and O(Ti) in place of the named form's NH(Ti)(Ti) and OH(Ti), since none was found that is clearly lower by ωB97M-V. Its metal has taken up no more water there, so the other levels include any that it then binds.", "cluster": {"centre": "Ti6", "centre's_charge": 1.41, "centre's_neighbours": [{"atoms": "Ti6–N5", "group": "NH₂(Ti), which leaves", "length_ang": 2.113, "bond_order": 0.47, "charge": -0.95, "hydrogen_bonds_accepted": 0}, {"atoms": "Ti6–O7", "group": "OH", "length_ang": 1.856, "bond_order": 0.87, "charge": -0.85, "hydrogen_bonds_accepted": 0, "angle_from_the_leaving_atom": 108}, {"atoms": "Ti6–O8", "group": "O", "length_ang": 1.656, "bond_order": 1.83, "charge": -0.77, "hydrogen_bonds_accepted": 0, "angle_from_the_leaving_atom": 107}, {"atoms": "Ti6–O9", "group": "OH", "length_ang": 1.886, "bond_order": 0.77, "charge": -0.84, "hydrogen_bonds_accepted": 1, "angle_from_the_leaving_atom": 105}], "highest_filled_eV": -11.114, "lowest_empty_eV": 0.473}, "etchant_with_its_waters": {"molecules": "NH₃ + 3 H₂O", "highest_filled_eV": -10.594, "imaginary_modes_counted_as_real_per_cm": ["14i"]}}, "mechanism": "binding first: the metal takes a new group, beside its waters or in place of one, and the bond breaks afterwards", "lowest_path_found": [{"point": "the reactants' complex", "molecules": "Ti₂H₁₀NO₈⁻ + NH₄⁺ + H₂O", "free_energy_at_25_C_kJ_per_mol": {"ωB97M-V": -32.1, "PBE0-D3(BJ)": -27.9, "r²SCAN-D4": -40.9, "LC-ωPBE-D3(BJ)": -32.4, "ωB97M-V in C-PCM": -42.2}, "energy_without_thermal_terms_by_ωB97M-V_kJ_per_mol": -118.2, "centre": "Ti6", "centre's_charge": 1.39, "centre's_neighbours": [{"atoms": "Ti6–N5", "group": "NH₂(Ti), which leaves", "length_ang": 2.118, "bond_order": 0.5, "charge": -0.96, "hydrogen_bonds_accepted": 0}, {"atoms": "Ti6–O7", "group": "OH", "length_ang": 1.94, "bond_order": 0.66, "charge": -0.86, "hydrogen_bonds_accepted": 1, "angle_from_the_leaving_atom": 89}, {"atoms": "Ti6–O8", "group": "O", "length_ang": 1.655, "bond_order": 1.88, "charge": -0.74, "hydrogen_bonds_accepted": 0, "angle_from_the_leaving_atom": 108}, {"atoms": "Ti6–O9", "group": "OH", "length_ang": 1.969, "bond_order": 0.6, "charge": -0.87, "hydrogen_bonds_accepted": 1, "angle_from_the_leaving_atom": 87}, {"atoms": "Ti6–O13", "group": "OH₂", "length_ang": 2.188, "bond_order": 0.29, "charge": -0.74, "hydrogen_bonds_accepted": 0, "angle_from_the_leaving_atom": 146}]}, {"point": "saddle 1", "what": "Between the two ends of its descents, Ti6–N10 forms.", "unstable_mode_per_cm": "90i", "that_mode_mostly_changes": ["Ti6–N10"], "free_energy_at_25_C_kJ_per_mol": {"ωB97M-V": -7.3, "PBE0-D3(BJ)": 5.9, "r²SCAN-D4": -10.9, "LC-ωPBE-D3(BJ)": 2.8, "ωB97M-V in C-PCM": -21.0}, "energy_without_thermal_terms_by_ωB97M-V_kJ_per_mol": -90.7, "centre": "Ti6", "centre's_charge": 1.39, "centre's_neighbours": [{"atoms": "Ti6–N5", "group": "NH₂(Ti), which leaves", "length_ang": 2.059, "bond_order": 0.57, "charge": -0.95, "hydrogen_bonds_accepted": 0}, {"atoms": "Ti6–O7", "group": "OH", "length_ang": 1.873, "bond_order": 0.85, "charge": -0.85, "hydrogen_bonds_accepted": 0, "angle_from_the_leaving_atom": 116}, {"atoms": "Ti6–O8", "group": "O", "length_ang": 1.681, "bond_order": 1.72, "charge": -0.74, "hydrogen_bonds_accepted": 1, "angle_from_the_leaving_atom": 99}, {"atoms": "Ti6–O9", "group": "OH", "length_ang": 1.91, "bond_order": 0.72, "charge": -0.85, "hydrogen_bonds_accepted": 1, "angle_from_the_leaving_atom": 111}, {"atoms": "Ti6–N10", "group": "NH₃", "length_ang": 2.739, "bond_order": 0.11, "charge": -0.86, "hydrogen_bonds_accepted": 1, "angle_from_the_leaving_atom": 80}]}, {"point": "intermediate 1", "what": "an intermediate with the bond whole, and a new group other than water on the metal", "molecules": "Ti₂H₁₄N₂O₈ + H₂O", "free_energy_at_25_C_kJ_per_mol": {"ωB97M-V": -33.9, "PBE0-D3(BJ)": -19.5, "r²SCAN-D4": -31.4, "LC-ωPBE-D3(BJ)": -28.4, "ωB97M-V in C-PCM": -45.3}, "energy_without_thermal_terms_by_ωB97M-V_kJ_per_mol": -125.5, "centre": "Ti6", "centre's_charge": 1.38, "centre's_neighbours": [{"atoms": "Ti6–N5", "group": "NH₂(Ti), which leaves", "length_ang": 2.149, "bond_order": 0.49, "charge": -0.95, "hydrogen_bonds_accepted": 0}, {"atoms": "Ti6–O7", "group": "OH₂", "length_ang": 2.58, "bond_order": 0.12, "charge": -0.79, "hydrogen_bonds_accepted": 0, "angle_from_the_leaving_atom": 83}, {"atoms": "Ti6–O8", "group": "O", "length_ang": 1.664, "bond_order": 1.81, "charge": -0.7, "hydrogen_bonds_accepted": 1, "angle_from_the_leaving_atom": 98}, {"atoms": "Ti6–O9", "group": "OH", "length_ang": 1.87, "bond_order": 0.88, "charge": -0.84, "hydrogen_bonds_accepted": 0, "angle_from_the_leaving_atom": 97}, {"atoms": "Ti6–N10", "group": "NH₃", "length_ang": 2.22, "bond_order": 0.36, "charge": -0.79, "hydrogen_bonds_accepted": 0, "angle_from_the_leaving_atom": 158}, {"atoms": "Ti6–O12", "group": "OH₂", "length_ang": 2.216, "bond_order": 0.29, "charge": -0.75, "hydrogen_bonds_accepted": 0, "angle_from_the_leaving_atom": 86}]}, {"point": "held point 1", "what": "No lower saddle was found for this part, in which Ti6–N5 breaks. In its place this is the structure relaxed with N5–Ti6 held apart, from which DFT falls to the bonded side when it's let go.", "force_left_on_that_bond_eV_per_ang": 0.06, "free_energy_at_25_C_kJ_per_mol": {"ωB97M-V": -17.2, "PBE0-D3(BJ)": -9.1, "r²SCAN-D4": -21.7, "LC-ωPBE-D3(BJ)": -10.8, "ωB97M-V in C-PCM": -33.5}, "energy_without_thermal_terms_by_ωB97M-V_kJ_per_mol": -91.8, "centre": "Ti6", "centre's_charge": 1.39, "centre's_neighbours": [{"atoms": "Ti6–N5", "group": "NH₂(Ti), which leaves", "length_ang": 3.688, "bond_order": 0, "charge": -0.92, "hydrogen_bonds_accepted": 0}, {"atoms": "Ti6–O7", "group": "OH", "length_ang": 1.93, "bond_order": 0.67, "charge": -0.84, "hydrogen_bonds_accepted": 1, "angle_from_the_leaving_atom": 65}, {"atoms": "Ti6–O8", "group": "O", "length_ang": 1.653, "bond_order": 1.88, "charge": -0.73, "hydrogen_bonds_accepted": 0, "angle_from_the_leaving_atom": 170}, {"atoms": "Ti6–O9", "group": "OH", "length_ang": 1.923, "bond_order": 0.69, "charge": -0.86, "hydrogen_bonds_accepted": 1, "angle_from_the_leaving_atom": 71}, {"atoms": "Ti6–N10", "group": "NH₃", "length_ang": 2.2, "bond_order": 0.37, "charge": -0.78, "hydrogen_bonds_accepted": 0, "angle_from_the_leaving_atom": 74}, {"atoms": "Ti6–O13", "group": "OH₂", "length_ang": 2.134, "bond_order": 0.34, "charge": -0.73, "hydrogen_bonds_accepted": 0, "angle_from_the_leaving_atom": 90}]}, {"point": "the products' complex", "molecules": "TiH₉NO₅ + TiH₇NO₄", "free_energy_at_25_C_kJ_per_mol": {"ωB97M-V": -86.1, "PBE0-D3(BJ)": -70.0, "r²SCAN-D4": -86.1, "LC-ωPBE-D3(BJ)": -84.3, "ωB97M-V in C-PCM": -94.7}, "energy_without_thermal_terms_by_ωB97M-V_kJ_per_mol": -168.1, "centre": "Ti6", "centre's_charge": 1.4, "centre's_neighbours": [{"atoms": "Ti6–N5", "group": "NH₃(Ti), which leaves", "length_ang": 5.784, "bond_order": 0, "charge": -0.8, "hydrogen_bonds_accepted": 0}, {"atoms": "Ti6–O7", "group": "OH", "length_ang": 1.929, "bond_order": 0.66, "charge": -0.86, "hydrogen_bonds_accepted": 1}, {"atoms": "Ti6–O8", "group": "O", "length_ang": 1.659, "bond_order": 1.85, "charge": -0.74, "hydrogen_bonds_accepted": 0}, {"atoms": "Ti6–O9", "group": "OH", "length_ang": 1.901, "bond_order": 0.73, "charge": -0.85, "hydrogen_bonds_accepted": 1}, {"atoms": "Ti6–N10", "group": "NH₃", "length_ang": 2.204, "bond_order": 0.37, "charge": -0.78, "hydrogen_bonds_accepted": 0}, {"atoms": "Ti6–O11", "group": "OH₂", "length_ang": 2.123, "bond_order": 0.34, "charge": -0.74, "hydrogen_bonds_accepted": 0}]}], "barrier": {"at_25_C_kJ_per_mol": {"ωB97M-V": 24.8, "PBE0-D3(BJ)": 33.8, "r²SCAN-D4": 29.9, "LC-ωPBE-D3(BJ)": 35.2, "ωB97M-V in C-PCM": 21.2}, "range_over_the_methods_kJ_per_mol": 14.0, "that_range_as_percent_of_ωB97M-V's_barrier": 56, "by_ωB97M-V_it_runs": "from the reactants' complex to saddle 1", "its_parts_by_ωB97M-V_kJ_per_mol": {"energy_in_a_vacuum": -15.8, "the_continuum": 43.3, "zero_point_energy": -4.0, "thermal_enthalpy": -0.7, "minus_T_times_entropy": 1.9}, "the_same_rise_by_the_structures'_B3LYP-D4_kJ_per_mol": 48.7}, "rates": [{"celsius": 25, "barrier_by_ωB97M-V_kJ_per_mol": 24.8, "log10_of_the_rate_per_second_with_1_mol_per_L_of_etchant": {"ωB97M-V": 8.4, "PBE0-D3(BJ)": 6.9, "r²SCAN-D4": 7.6, "LC-ωPBE-D3(BJ)": 6.6, "ωB97M-V in C-PCM": 9.1}}, {"celsius": 80, "barrier_by_ωB97M-V_kJ_per_mol": 24.9, "log10_of_the_rate_per_second_with_1_mol_per_L_of_etchant": {"ωB97M-V": 9.2, "PBE0-D3(BJ)": 7.8, "r²SCAN-D4": 8.4, "LC-ωPBE-D3(BJ)": 7.6, "ωB97M-V in C-PCM": 9.7}}], "net_reaction": {"about": "That bond's reaction with the neutral reagent, between separate molecules in the continuum with no explicit water, each at 1 mol/L but for water, which is pure. The form of [OH][Ti]([OH])([OH])[NH][Ti]([OH])([OH])[OH] that is used has NH₂(Ti)(Ti) and O(Ti) in place of the named form's NH(Ti)(Ti) and OH(Ti), since none was found that is clearly lower by ωB97M-V. The form of [NH2][Ti]([OH])([OH])[OH] that is used has NH₃(Ti) and O(Ti) in place of the named form's NH₂(Ti) and OH(Ti), since none was found that is clearly lower by ωB97M-V. Against eight measured equilibria, ωB97M-V's net reactions are 28 kJ/mol (109%) too favourable for the four in which HF replaces a borate's OH, and 6 (47%) off on average for the rest.", "smiles": "N + [OH][Ti]([OH])([OH])[NH][Ti]([OH])([OH])[OH] >> [NH2][Ti]([OH])([OH])[OH] + [NH2][Ti]([OH])([OH])[OH]", "free_energy_at_25_C_kJ_per_mol": {"ωB97M-V": -60.9, "PBE0-D3(BJ)": -57.9, "r²SCAN-D4": -58.8, "LC-ωPBE-D3(BJ)": -65.0, "CCSD(T)": -88.4, "ωB97M-V in C-PCM": -56.2}, "energy_without_thermal_terms_by_ωB97M-V_kJ_per_mol": -59.2}, "starts_in_the_search": 11095, "series": ["M(OH)₃–NHM(OH)₃, in which what changes is the element M", "Ti(OH)₂–NHTi(OH)₃, with OH or OOH on the centre, in which what changes is the number of OOH groups on the centre", "Ti(OH)₃–NHTi(OH)₃ with each etchant"], "structures_ang": {"the separate cluster": ["O -1.784 1.946 2.010", "Ti -0.697 1.406 0.672", "O -1.638 1.159 -0.832", "O 0.791 2.394 0.496", "N 0.000 -0.473 1.007", "Ti 0.756 -1.476 -0.692", "O 0.204 -3.247 -0.620", "O 2.405 -1.331 -0.642", "O 0.018 -0.562 -2.168", "H -1.512 2.512 2.752", "H -1.165 0.615 -1.519", "H 1.281 2.616 -0.314", "H 0.718 -0.446 1.741", "H 0.811 -3.989 -0.480", "H -0.771 -1.042 1.382", "H 0.583 -0.082 -2.792"], "the reactants' complex": ["O -0.392 -1.325 -0.971", "Ti -0.957 0.100 -1.660", "O 0.561 0.668 -2.677", "O -2.095 -0.189 -3.161", "N -0.607 1.662 -0.232", "Ti -0.097 0.995 1.713", "O 1.715 0.697 1.087", "O -0.044 2.313 2.713", "O -1.935 0.297 1.830", "N 2.656 -0.344 -1.220", "O 0.707 -2.575 1.112", "O -2.832 0.200 -0.552", "O 0.372 -0.728 2.977", "H -2.602 0.201 0.444", "H 1.972 0.049 -1.915", "H -2.880 -0.750 -3.082", "H 0.149 2.256 -0.580", "H 2.402 1.213 1.533", "H 2.619 -1.367 -1.241", "H -2.514 0.720 2.480", "H 0.572 1.548 -3.082", "H 2.355 0.013 -0.264", "H 3.609 -0.037 -1.435", "H 0.316 -2.120 0.311", "H 1.642 -2.710 0.897", "H -1.433 2.265 -0.176", "H -3.421 -0.554 -0.710", "H 0.544 -1.491 2.344", "H -0.383 -1.005 3.520"], "saddle 1": ["O -1.468 1.527 -0.881", "Ti 0.044 0.850 -1.648", "O 3.103 -0.304 0.459", "O -0.619 0.070 -3.176", "N -0.280 -0.971 -0.466", "Ti -0.358 -0.966 1.592", "O -1.457 -2.267 2.373", "O 1.218 -1.455 1.912", "O -0.356 0.814 2.283", "N -2.940 -0.250 1.023", "O 1.962 -0.194 -1.933", "O 1.127 1.619 0.165", "O 0.816 2.324 -2.474", "H -1.502 -0.328 -3.222", "H 2.491 -0.811 1.067", "H 2.537 0.283 -2.553", "H -1.174 -1.313 -0.831", "H -1.039 -3.015 2.826", "H 4.013 -0.503 0.724", "H 1.979 1.171 0.350", "H -3.476 0.619 1.103", "H -3.168 -0.791 1.861", "H -3.349 -0.766 0.240", "H 1.505 2.856 -2.049", "H 2.505 -0.329 -1.107", "H 0.418 -1.650 -0.778", "H -1.217 1.257 2.310", "H 0.591 1.495 0.992", "H -1.905 1.029 -0.163"], "intermediate 1": ["O 1.504 0.021 -2.498", "Ti 1.803 -1.209 -1.065", "O 2.862 0.018 -0.027", "O 2.508 -2.535 -1.793", "N -0.266 -1.295 -0.642", "Ti -1.012 -0.265 1.090", "O -2.162 1.217 -0.682", "O -0.149 -1.102 2.240", "O -2.721 -1.026 1.094", "N -1.717 1.448 2.314", "O 1.823 -2.352 0.893", "O 0.549 1.253 0.676", "O 0.113 2.153 -1.843", "H -2.684 0.656 -1.274", "H 3.479 -0.315 0.640", "H 1.595 -3.288 0.789", "H -0.793 -0.971 -1.458", "H 1.614 -0.257 -3.418", "H 0.417 1.745 -0.173", "H -2.926 -1.752 1.702", "H -2.175 2.147 1.724", "H -0.950 1.920 2.799", "H -2.397 1.164 3.024", "H 0.666 1.403 -2.216", "H 1.146 -1.974 1.514", "H -0.552 -2.270 -0.502", "H 1.465 0.874 0.597", "H -1.463 1.617 -1.249", "H 0.420 2.973 -2.256"], "held point 1": ["O 2.199 1.393 -0.216", "Ti 2.137 -0.780 0.189", "O 3.971 -0.730 0.398", "O 1.486 -0.796 -1.630", "N 1.039 -0.140 1.612", "Ti -1.739 1.087 -0.481", "O -0.232 2.284 -0.348", "O -3.056 1.791 -1.189", "O -2.109 -0.726 0.042", "N -2.218 1.662 1.588", "O -0.847 -3.104 0.058", "O 1.774 -2.536 0.498", "O -0.759 0.323 -2.216", "H 0.839 -2.841 0.348", "H 4.443 -0.042 0.891", "H 1.432 -1.685 -2.012", "H 0.487 -0.741 2.222", "H 1.271 1.792 -0.309", "H -3.111 1.279 1.909", "H -3.044 -0.969 0.120", "H -1.501 1.323 2.235", "H -0.319 3.176 -0.714", "H -2.267 2.677 1.707", "H -1.294 -2.212 0.027", "H -1.000 -3.492 -0.816", "H 0.870 0.842 1.826", "H 2.676 1.620 -1.029", "H -1.269 -0.342 -2.704", "H 0.140 -0.113 -2.004"], "the products' complex": ["O 3.154 0.100 1.882", "Ti 2.154 -0.567 0.737", "O 0.719 -1.370 -1.166", "O 0.675 -1.256 1.817", "N 3.141 0.412 -1.030", "Ti -2.511 0.214 0.179", "O -1.511 1.229 1.480", "O -4.144 0.047 0.417", "O -1.842 -0.581 -1.412", "N -2.658 2.108 -0.938", "O -1.795 -1.450 1.287", "O 0.878 1.208 0.378", "O 3.021 -2.190 0.270", "H 0.002 1.259 0.871", "H 0.722 -2.338 -1.171", "H 0.757 -1.117 2.772", "H 2.670 0.161 -1.903", "H -1.852 2.049 1.866", "H -3.226 2.016 -1.784", "H -2.411 -1.000 -2.074", "H -3.070 2.863 -0.383", "H -1.733 2.432 -1.235", "H 4.110 0.095 -1.115", "H -0.782 -1.401 1.496", "H -1.956 -2.318 0.887", "H 3.168 1.433 -0.983", "H 0.668 1.442 -0.539", "H 3.886 -2.368 0.665", "H -0.234 -1.110 -1.270"]}, "run_times": ["search by a learned potential (OrbMol-v2) plus a model of solvation (29 atoms): 1,047 s on 32 vCPUs (AMD EPYC).", "convergence of saddles, with the descents to their ends, by B3LYP-D4 in C-PCM water, in PySCF, 5 runs (29 atoms): 921 to 1,318 s each on 16 vCPUs (AMD EPYC, Intel Xeon).", "relaxation of the lowest candidates by B3LYP-D4 in C-PCM water, in PySCF, 8 runs (29 atoms): 377 to 901 s each on 16 vCPUs (AMD EPYC, Intel Xeon).", "search by a learned potential (OrbMol-v2) plus a model of solvation, 9 runs (10 to 29 atoms): 38 to 1,186 s each on 16 vCPUs (AMD EPYC, Intel Xeon).", "vibrations by B3LYP-D4 in C-PCM water, in PySCF, 6 runs (29 atoms): 918 to 1,931 s each on 32 vCPUs (AMD EPYC, Intel Xeon).", "def2-TZVPD single points in PySCF, in four functionals in SMD water, and in ωB97M-V also in C-PCM and a vacuum, 12 runs (29 atoms): 901 to 1,281 s each on 8 vCPUs (AMD EPYC, Intel Xeon).", "relaxation of the lowest candidates by B3LYP-D4 in C-PCM water, in PySCF, 2 runs (16 atoms): 279 to 288 s each on 8 vCPUs (AMD EPYC).", "vibrations by B3LYP-D4 in C-PCM water, in PySCF, 2 runs (16 atoms): 328 to 346 s each on 16 vCPUs (AMD EPYC).", "def2-TZVPD single points in PySCF, in four functionals in SMD water, and in ωB97M-V also in C-PCM and a vacuum, 5 runs (4 to 16 atoms): 14 to 604 s each on 4 vCPUs (AMD EPYC).", "relaxation of the lowest candidates by B3LYP-D4 in C-PCM water, in PySCF, 3 runs (4 to 13 atoms): 19 to 99 s each on 4 vCPUs (AMD EPYC, Intel Xeon).", "vibrations by B3LYP-D4 in C-PCM water, in PySCF, 3 runs (4 to 13 atoms): 12 to 175 s each on 4 vCPUs (AMD EPYC, Intel Xeon).", "search by a learned potential (OrbMol-v2) plus a model of solvation, 2 runs (4 to 10 atoms): 14 to 238 s each on 4 vCPUs (AMD EPYC)."]}